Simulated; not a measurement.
{"formula": "MgSnO3", "space_group": "R3c", "property": "vacancy", "of": {"defect": "O vacancy", "charge": 0}, "method": {"name": "r²SCAN supercell, relaxed in a fixed cell", "program": "dft", "known_error": "In 25 pure metals the vacancy's energy was 0.3 eV from the measured one on average and up to 1.1 eV off, and O's in twelve oxides 0.8 eV and up to 1.9; no alloy or metallic compound was checked, and of magnetic compounds only two oxides, whose O vacancies were 0.3 and 0.9 eV too high."}, "notes": ["It is in a supercell of 80 atoms that repeats every 10.5 Å.", "In the compound the chemical potential of O is at most its element's, and wherever it is lower, the vacancy costs less by as much.", "Only the neutral defect was calculated, though in a crystal with a gap a charged one may cost less.", "The values leave out spin–orbit coupling.", "The remaining notes are on the crystal's structure and ground state.", "The gap in r²SCAN is typically 20 to 30% too narrow, by our tests."], "structure": {"cell": {"a": 5.238, "c": 14.04}, "sites": [["Mg", "6a", 0, 0, 0], ["Sn", "6a", 0, 0, 0.2091], ["O", "18b", 0.0355, 0.3635, 0.2741]], "relaxed_in": "r²SCAN", "starting_structure": "a calculated one from the Alexandria database"}, "values": {"formation_energy_with_its_atom_put_in_its_element_eV": 4.75, "the_same_with_no_atom_moved_eV": 5.21, "element_as": "O₂ molecules", "change_of_net_moment_muB": 0.0}, "ground_state": {"method": "r²SCAN", "program": "dft", "energy_above_hull_meV_per_atom": 6, "magnetic_order": "none"}, "notes_on_the_results": {"notes": ["Relaxing moves the nearest atoms: 2 Sn by between 0.28 Å inwards and 0.03 Å outwards; 2 Mg by 0.13 Å outwards.", "The crystal's gap in r²SCAN is 3.18 eV, and the vacancy leaves 2.0 electrons in it, about 1.6 eV above the valence band.", "A learned potential (PET-OMat) gave DFT its first guess, and found no other low minimum by pushing the atoms around this vacancy."]}, "run_times": {"this_property": ["The learned potential PET-OMat, relaxations of a supercell with a vacancy (79 atoms, 1 defect position): 90 s on 16 vCPUs (AMD EPYC).", "r²SCAN relaxation in a fixed cell, 2 runs (9 k-points): 27 s (79 atoms, 6 steps) and 30 s (80 atoms, 5 steps) on 16 vCPUs (AMD EPYC).", "r²SCAN single point, 4 runs (79 atoms): from 17 s (9 k-points) to 41 s (25 k-points) on 16 vCPUs (AMD EPYC), summing to 2.2 min.", "r²SCAN single point, 2 runs (10 atoms): 5 s (72 k-points) and 7 s (200 k-points) on 4 vCPUs (AMD EPYC).", "Together these used 75 vCPU-minutes.", "Its runs, timed or not, include those on the perfect crystal, but not any shared ones behind its element's energy."]}}